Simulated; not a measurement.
{"formula": "V5Ru6In", "space_group": "Immm", "property": "Bader charges", "method": {"name": "r²SCAN, with Bader's analysis of the density", "program": "our DFT code", "known_error": "In our tests on over 100 crystals, our DFT code's and VASP's mean charges of an element differed by 0.01 e in the median, and by about 0.3 e at most, in perchlorates, where our DFT code's match a calculation with all the electrons."}, "notes": ["A Bader charge is not an oxidation state: in a salt it's usually smaller, and in an alloy it also counts how the atoms share the space.", "Our own script averages the atoms' charges, and gives any maximum of the density on a bond between two like atoms of a non-metal or metalloid to those atoms.", "Electrons between the atoms, as in an electride, count as an atom's unless the density has a maximum there.", "The remaining notes are on the crystal's structure and ground state.", "r²SCAN can give a metal moments that are too large, or that the real one lacks, and can choose the wrong order."], "values": {"mean_charges_e": {"V": 1.14, "Ru": -1.02, "In": 0.38}, "mean_basin_volumes_Å3": {"V": 9.4, "Ru": 17.7, "In": 14.2}}, "structure": {"cell": {"a": 4.266, "b": 6.112, "c": 12.827}, "sites": [["V", "2a", 0, 0, 0], ["V", "4i", 0, 0, 0.3342], ["V", "4j", 0.5, 0, 0.1691], ["Ru", "4h", 0, 0.2669, 0.5], ["Ru", "8l", 0, 0.2399, 0.1712], ["In", "2d", 0.5, 0, 0.5]], "relaxed_in": "r²SCAN", "starting_structure": "a calculated one from the Alexandria database"}, "ground_state": {"method": "r²SCAN", "program": "our DFT code", "energy_above_hull_meV_per_atom": 44, "magnetic_order": "ferromagnetic"}, "run_times": {"this_property": ["Our DFT code, r²SCAN single point with Bader charges (12 atoms, 512 k-points, spin-polarised): 65 s on 16 vCPUs (Intel Xeon)."]}}